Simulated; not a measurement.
{"formula": "Sr6CuAu2", "space_group": "Pnnm", "property": "plasma frequency and Fermi velocity", "method": {"name": "r²SCAN", "program": "The DFT code and BoltzTraP2 26.3.1", "known_error": "In our tests on 28 metals, its plasma frequencies missed the measured ones by 13% in the median and were mostly too high, most of all in the magnets Fe and FeSn, at 1.7 and 2.6 times the measured."}, "notes": ["BoltzTraP2 interpolated the bands from 364 irreducible k-points. The sums over the Fermi surface are at 300 K, without spin–orbit coupling. The plasma frequency is Drude's, unscreened. All electrons are taken to have one mean free path λ, which isn't calculated. Correlations that make electrons heavier are left out."], "structure": {"cell": {"a": 7.23, "b": 7.75, "c": 13.293}, "sites": [["Sr", "4g", 0.2317, 0.3349, 0], ["Sr", "8h", 0.2439, 0.8318, 0.1643], ["Cu", "2a", 0, 0, 0], ["Au", "4f", 0, 0.5, 0.1752]], "relaxed_in": "r²SCAN", "starting_structure": "a calculated one from the Alexandria database"}, "values": {"plasma_frequency_eV": 1.92, "rms_fermi_velocity_1e5_m_per_s": 3.23, "resistivity_times_mean_free_path_1e-16_ohm_m2": 47.7, "lowest_plasma_frequency_eV": 1.8, "highest_plasma_frequency_eV": 2.08, "resistivity_times_mean_free_path_along_best_axis_1e-16_ohm_m2": 41.2, "resistivity_times_mean_free_path_along_worst_axis_1e-16_ohm_m2": 52.3}, "ground_state": {"method": "r²SCAN", "program": "dft", "energy_above_hull_meV_per_atom": 45, "magnetic_order": "none"}, "notes_on_the_results": {"notes": ["The plasma frequency is 2.08 eV along b, 1.87 along c and 1.80 along a, with a root mean square of 1.92. On their own k-mesh, these sums have 0.56 states per eV and atom at the Fermi level.", "The resistivity times λ is 41.2 × 10⁻¹⁶ Ω m² along b, 51.2 along a and 52.3 along c, with a harmonic mean of 47.7."]}, "run_times": {"this_property": ["r²SCAN single point with band energies, 7 runs (18 atoms, 64 k-points): from 31 s (bands at 60 k-points) to 1.7 min (bands at 320 k-points) on 16 vCPUs (Intel Xeon), summing to 7.5 min.", "BoltzTraP2, band interpolation and Boltzmann transport, 4 runs (18 atoms, 9 bands): from 2 s (28 irreducible k-points) to 3 s (364 irreducible k-points) on 4 vCPUs (AMD EPYC), summing to 10 s.", "Together these used 2.0 vCPU-hours."]}}